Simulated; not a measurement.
{"formula": "Y6CoGa2", "space_group": "P-62m", "property": "relaxed structure and formation energy", "method": {"name": "r²SCAN", "program": "dft", "known_error": "On magnetic metals in our tests, it missed measured formation enthalpies by 0.08 eV per atom and volumes by 2% on average. Its competing phases and elements may have used any of our builds. Put on one zero, their energies agreed within 0.13 meV per atom in nine of ten, but about one magnetic run in fifty ended in another state."}, "notes": ["A learned potential took the relaxation's first steps, and DFT finished it. No distortion of lower symmetry was looked for, except any that an order of spins or orbitals brings, so the crystal may be unstable against one.", "The hull is built from a list of measured and predicted phases of these elements, in the same method. Most of those were relaxed by a learned potential and then loosely by DFT, which in a few left the potential's cell as it was.", "In our tests the cohesive energies of 22 transition metals missed by 0.4 eV per atom on average, and a compound carries its elements' errors in proportion.", "The states at the Fermi level are averaged over about 0.1 eV.", "A label such as Y1 counts that element's sites, in the structure's order.", "The formation energy is relative to hcp Y (ferromagnetic in r²SCAN, unlike the real metal; the moments lower that metal by about 40 meV per Y atom), ferromagnetic fcc Co (lower in r²SCAN than its usual form) and α-Ga.", "Our list of phases has no other structure of this formula, so none was compared.", "r²SCAN puts the magnetic metals Cr, Fe and Co too low in energy beside many of their compounds, so one that has been made can seem unstable, most of all where that element is among its competing phases. In our tests, the formation energies of CoSb, Co₂P, Zr₂Co, HfCo₂, FeGe, FeSi and Cr₃Si lay about 0.1 to 0.2 eV per atom above measured ones, but those of Pt's alloys with Cr or Fe (CrPt₃, FePt, FePt₃ and Fe₃Pt) lay about as far below.", "r²SCAN can give a metal moments that are too large, or that the real one lacks, and can choose the wrong order."], "structure": {"cell": {"a": 8.356, "c": 3.83}, "sites": [["Y", "3f", 0.41, 0, 0], ["Y", "3g", 0.7593, 0, 0.5], ["Co", "1a", 0, 0, 0], ["Ga", "2d", "1/3", "2/3", 0.5]], "relaxed_in": "r²SCAN", "before_relaxation": {"source": "a calculated one from the Alexandria database", "space_group": "P-62m", "cell": {"a": 8.379, "c": 3.783}, "sites": [["Y", "3f", 0.4056, 0, 0], ["Y", "3g", 0.7603, 0, 0.5], ["Co", "1a", 0, 0, 0], ["Ga", "2d", "1/3", "2/3", 0.5]]}}, "values": {"formation_energy_eV_per_atom": -0.326, "energy_above_hull_meV_per_atom": 70, "cohesive_energy_eV_per_atom": 4.23, "band_gap_eV": 0.0, "states_at_fermi_level_per_eV_per_atom": 0.86, "unenhanced_sommerfeld_coefficient_mJ_per_K2_per_mol_of_atoms": 2.02, "density_g_per_cm3": 5.25, "volume_Å3_per_atom": 25.73, "magnetic_order": "ferrimagnetic", "kind_of_order_is_decided_in_this_method": true, "net_moment_μB_per_formula_unit": 2.06, "dimensions_of_bonding": 3, "is_polar": false, "nearest_neighbours_Å": {"Y–Co": 2.78, "Y–Ga": 3.17}, "neighbours": {"Y1": "4 Ga at 3.17 Å, 1 Co at 3.43 Å and 8 Y (2 at 3.49, 4 at 3.54 and 2 at 3.83 Å)", "Y2": "2 Co at 2.78 Å (87° apart), 2 Ga at 3.24 Å and 8 Y (2 at 3.48, 2 at 3.49 and 4 at 3.54 Å)", "Co": "9 Y (6 at 2.78 and 3 at 3.43 Å)", "Ga": "9 Y (6 at 3.17 and 3 at 3.24 Å)"}, "shortest_distances_of_other_pairs_Å": {"Co–Co": 3.83, "Ga–Ga": 3.83}, "lowest_mixture_of_other_formulas": [{"formula": "Y8CoGa3", "space_group": "P6_3mc", "share_of_atoms": 0.889, "formation_energy_eV_per_atom": -0.436, "structure_is_by_analogy": true}, {"formula": "YCo", "space_group": "R-3m", "share_of_atoms": 0.074, "formation_energy_eV_per_atom": -0.116, "structure_is_from": "the Materials Project"}, {"formula": "Y", "share_of_atoms": 0.037}], "energy_above_that_mixture_meV_per_atom": 70, "lower_form_from_the_search_of_magnetic_orders": {"space_group": "Pmc2_1", "cell": {"a": 3.832, "b": 14.429, "c": 8.422}, "sites": [["Y", "2a", 0, 0.0416, 0], ["Y", "2a", 0, 0.2476, 0.3765], ["Y", "2a", 0, 0.4507, 0.9832], ["Y", "2b", 0.5, 0.1352, 0.6763], ["Y", "2b", 0.5, 0.2471, 0.0329], ["Y", "2b", 0.5, 0.3747, 0.6536], ["Co", "2a", 0, 0.2668, 0.7991], ["Ga", "2b", 0.5, 0.0812, 0.292], ["Ga", "2b", 0.5, 0.4154, 0.2824]]}}, "notes_on_the_results": {"notes": ["The search of magnetic orders also led to another form, with space group Pmc2_1 and 25.87 Å³ per atom, which is 3 meV per atom lower. That form is ferrimagnetic, with moments of up to 1.22 μB within atomic spheres.", "Neighbours in that form: Y1 and Y2 have 4 Ga at 3.14 to 3.19 Å, 8 Y at 3.47 to 3.83 Å and 1 Co at 3.57 to 3.66 Å. Y3 has 1 Co at 3.07 Å, 4 Ga (2 at 3.20 and 2 at 3.21 Å) and 8 Y at 3.48 to 3.83 Å. Y4, Y5 and Y6 have 2 Co at 2.76 to 2.89 Å (83 to 88° apart), 2 Ga at 3.18 to 3.33 Å and 8 Y at 3.41 to 3.69 Å. Co has 9 Y (7 at 2.76 to 3.07 and 2 at 3.57 to 3.66 Å). Ga1 and Ga2 have 9 Y at 3.14 to 3.33 Å. The shortest Co–Co distance is 3.83 Å and Ga–Ga 3.83 Å.", "The other values and the later notes are of the crystal, and not of that form."]}, "run_times": {"relaxation_and_ground_state": ["The learned potential PET-OMat, first guess at the structure, which DFT may not use (9 atoms): 13 s on 4 vCPUs (AMD EPYC).", "r²SCAN single point, 6 runs (9 atoms): from 8 s (250 k-points, light settings) to 86 s (468 k-points, spin-polarised) on 4 vCPUs, summing to 3.6 min.", "r²SCAN single point, 8 runs (spin-polarised): from 26 s (18 atoms, 5×5×5 k-mesh, light settings) to 2.9 min (36 atoms, 100 k-points) on 16 vCPUs, summing to 12 min.", "r²SCAN relaxation, 5 runs (spin-polarised): from 22 s (9 atoms, 468 k-points, 5 steps) to 7.0 min (36 atoms, 42 k-points, 11 steps) on 16 vCPUs (AMD EPYC), summing to 11 min.", "r²SCAN single point with band energies (9 atoms, 468 k-points, bands at 108 k-points, spin-polarised): 27 s on 16 vCPUs (AMD EPYC).", "Together these used 6.7 vCPU-hours."]}}